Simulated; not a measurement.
{"formula": "Nb2V4Ge3C3", "space_group": "C2/c", "property": "electric field gradients and quadrupole couplings", "method": {"name": "r²SCAN", "program": "dft", "known_error": "In our tests on 74 crystals, 83 quadrupole couplings of various elements lay typically 10% from the measured ones, and within 25% four times in five, though small ones can be far off."}, "notes": ["The gradients are for atoms at rest. Vzz is the tensor's principal value of largest size. A coupling is the size of eQVzz/h, for the isotope's tabulated quadrupole moment Q (Stone, IAEA, INDC(NDS)-0833, 2021). A site's number counts its element's sites in the structure's order."], "caution": "Some of these results are doubtful; see the notes after them.", "values": {"sites": {"Nb": {"Vzz_1e21_V_per_m2": -1.42, "asymmetry": 0.27, "Vzz_axis": "at 26° to its shortest bond (to C)", "isotope": "93Nb", "quadrupole_coupling_size_MHz": 11.0, "highest_NQR_line_MHz": 1.82}, "V1": {"Vzz_1e21_V_per_m2": -0.97, "asymmetry": 0.31, "isotope": "51V", "quadrupole_coupling_size_MHz": 1.22, "highest_NQR_line_MHz": 0.258}, "V2": {"Vzz_1e21_V_per_m2": -1.03, "asymmetry": 0.24, "isotope": "51V", "quadrupole_coupling_size_MHz": 1.29, "highest_NQR_line_MHz": 0.275}, "Ge1": {"Vzz_1e21_V_per_m2": -16.2, "asymmetry": 0.23, "isotope": "73Ge", "quadrupole_coupling_size_MHz": 76.9, "highest_NQR_line_MHz": 12.8}, "Ge2": {"Vzz_1e21_V_per_m2": -15.9, "asymmetry": 0.26, "isotope": "73Ge", "quadrupole_coupling_size_MHz": 75.4, "highest_NQR_line_MHz": 12.5}, "C1": {"Vzz_1e21_V_per_m2": 0.22, "asymmetry": 0.62}, "C2": {"Vzz_1e21_V_per_m2": -0.11, "asymmetry": 0.86}}}, "structure": {"cell": {"a": 9.237, "b": 5.329, "c": 12.656, "beta": 104.07}, "sites": [["Nb", "8f", 0.0494, 0.0824, 0.9007], ["V", "8f", 0.1116, 0.4148, 0.0847], ["V", "8f", 0.2227, 0.4179, 0.4153], ["Ge", "4e", 0, 0.546, 0.25], ["Ge", "8f", 0.1853, 0.1014, 0.25], ["C", "4c", 0.25, 0.25, 0], ["C", "8f", 0.0857, 0.2563, 0.5]], "relaxed_in": "r²SCAN", "starting_structure": "a calculated one from the Open Quantum Materials Database"}, "ground_state": {"method": "r²SCAN", "program": "dft", "energy_above_hull_meV_per_atom": 17, "magnetic_order": "none"}, "notes_on_the_results": {"notes": ["By Löwdin's projections, Nb's d orbitals hold 4.22 electrons, and dxy + dx²−y² − (dxz + dyz)/2 − dz² is −0.07, with z along the axis of Vzz. These counts move charge from anions to cations, so they compare only between sites with like neighbours, and to about 0.03 electron. A positive imbalance makes Vzz more positive, but uneven p orbitals, which aren't counted, often outweigh it.", "At V1, V2, Ge1, Ge2, C1 and C2, a coarser mesh of k-points may change the gradient by up to a quarter, or by 0.04 × 10²¹ V/m² where it is small.", "Where the asymmetry is near 1, Vzz's sign and axis say little."]}, "run_times": {"this_property": ["r²SCAN single point with electric field gradients, 2 runs (24 atoms): 24 s (288 k-points) and 59 s (720 k-points) on 16 vCPUs (AMD EPYC).", "r²SCAN single point (24 atoms, 288 k-points): 33 s on 16 vCPUs (AMD EPYC).", "Together these used 31 vCPU-minutes."]}}